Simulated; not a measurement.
{"formula": "LiPa2UO8", "space_group": "F222", "property": "magnetic ordering temperature, exchange couplings and magnons", "method": {"name": "r²SCAN fit to collinear orders' energies, with a classical Monte Carlo", "program": "The DFT code and UppASD 6.0.2", "known_error": "Our tests had too few crystals with such spins to give its error."}, "notes": ["These values belong to the calculated collinear order, which may well not be the real one, and another order would have others.", "The couplings are from the energies of collinear orders, with the relaxed crystal held. 8 runs were made, in cells of up to 24 atoms. The k-meshes have 60 to 80 points.", "The Curie–Weiss temperature is much rougher than an ordering temperature, and can have the wrong sign where couplings compete.", "With the same couplings, quantum spins S would have mean-field and Curie–Weiss temperatures (S + 1)/S times as large as these classical ones.", "The remaining notes are on the crystal's structure and ground state.", "Few compounds of Pa have been made, so a missing competing phase is likelier than usual.", "A partly filled 5f shell has several states in r²SCAN, and a calculation can end in one that is up to 0.1 eV per atom above the lowest, with another gap and another ranking of the magnetic orders. An order of the 5f electrons can distort a crystal far more here than it really does: in our tests it strained a cubic one by 3.5%.", "The ground state's moments on uranium are the spins alone, without the orbital moments that spin–orbit coupling brings. The real moments on uranium, and their order, may be quite different, or they may vanish.", "r²SCAN puts the filled 5f levels of uranium too high and the empty ones too low, so the real gap may be much wider than r²SCAN's, as it was by 1.5 to 2 eV in our tests of three dioxides.", "The ground state's two gaps alone don't show whether spin–orbit coupling has inverted the bands.", "With spin–orbit coupling a gap in r²SCAN is usually too narrow, unless the bands are inverted, so it needn't be nearer the real one than the gap without.", "r²SCAN can choose the wrong magnetic order, or give one to a crystal that really has none."], "caution": "The crystal's structure or ground state is in some doubt; see the notes after the results.", "structure": {"cell": {"a": 7.421, "b": 7.641, "c": 10.633}, "sites": [["Li", "4a", 0, 0, 0], ["Pa", "4b", 0, 0, 0.5], ["Pa", "4c", 0.25, 0.25, 0.25], ["U", "4d", 0.25, 0.25, 0.75], ["O", "16k", 0.0159, 0.2465, 0.6286], ["O", "16k", 0.2379, 0.0144, 0.3716]], "relaxed_in": "r²SCAN", "starting_structure": "a calculated one from the Alexandria database"}, "values": {"curie_temperature_K": null}, "ground_state": {"method": "r²SCAN", "program": "dft", "energy_above_hull_meV_per_atom": 12, "magnetic_order": "ferromagnetic", "kind_of_order_is_decided_in_this_method": false}, "notes_on_the_results": {"notes": ["Because of the f moments of U, none of the figures below is given as a value.", "They are fitted to E = −Σ J e·e over pairs of unit vectors, so a positive J favours parallel spins. There are 4 couplings, out to 7.4 Å, which take in those of longer bonds. They have as many terms as there are energies, so nothing tests the fit. The spins are U 1.0 μB, by the orders' net moments. Spin–orbit coupling is left out, and the functional describes the f moments of U badly, so what follows may be far from the truth.", "The chief couplings in meV, each with the first atom's number of such neighbours: U–U +0.41 (4 at 5.33 Å), +0.01 (4 at 6.48 Å), +0.01 (4 at 6.55 Å), +0.10 (2 at 7.42 Å).", "All of one atom's couplings add up to: U +1.90 meV.", "In the model this order is stable against every small turn, so no spiral, canting or other order lies lower.", "In a classical Monte Carlo (UppASD) it orders at 4.6 K, against 7.4 K in mean field. The Curie–Weiss temperature is +7.4 K for these classical spins.", "Magnons, by UppASD's linear spin-wave theory without anisotropy: their band is 6.7 meV wide, and the stiffness D of ħω = Dq² is 12 meV Å², the geometric mean of three principal values that run from 2.1 to 34. That is an exchange stiffness A of 0.03 pJ/m.", "The remaining notes are on the crystal's structure and ground state.", "The crystal's relaxation began in space group I-4m2 with 12 atoms in the primitive cell, and didn't keep that symmetry.", "The magnetic order is undecided, since the lowest states are too close to rank with confidence."]}, "run_times": {"this_property": ["r²SCAN single point, 4 runs (24 atoms, 60 k-points, spin-polarised): 78 to 83 s each on 4 vCPUs (Intel Xeon), summing to 5.4 min.", "r²SCAN single point, 4 runs (24 atoms, spin-polarised): from 9 s (64 k-points) to 47 s (80 k-points) on 16 vCPUs, summing to 1.9 min.", "UppASD, classical Heisenberg Monte Carlo temperature scan with the model's ground state and spin waves (1 spin and 7 couplings per cell, supercells of some thousands of spins): 19 s on 16 vCPUs (AMD EPYC).", "Together these used 57 vCPU-minutes."]}}